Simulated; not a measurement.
{"formula": "C20H22N2NiO10S2", "space_group": "P-1", "property": "band gap", "method": {"name": "HSE06, without phonons or spin–orbit coupling", "program": "dft", "known_error": "In our tests on 44 magnetic insulators of 3d metals, HSE06 missed the measured gap, mostly an edge of absorption, by 0.7 eV on average, and was usually too wide."}, "notes": ["The least direct gap is taken within one spin.", "Excitations within a partly filled d shell can absorb light far below this gap.", "Coordinates of k are in the reciprocal axes of the conventional cell.", "The remaining notes are on the crystal's structure and ground state.", "r²SCAN+rVV10 can choose the wrong magnetic order, or give one to a crystal that really has none."], "caution": "The crystal's structure or ground state is in some doubt; see the notes after the results.", "structure": {"cell": {"a": 8.264, "b": 8.543, "c": 9.072, "alpha": 101.6, "beta": 90.37, "gamma": 117.93}, "sites": [["N", "2i", 0.0077, 0.8222, 0.8174], ["H", "2i", 0.068, 0.066, 0.3331], ["H", "2i", 0.0712, 0.2798, 0.5608], ["H", "2i", 0.0841, 0.4653, 0.7377], ["H", "2i", 0.0847, 0.6914, 0.9493], ["H", "2i", 0.202, 0.333, 0.9449], ["H", "2i", 0.2502, 0.1877, 0.8564], ["H", "2i", 0.2516, 0.952, 0.1369], ["H", "2i", 0.3369, 0.0735, 0.0198], ["H", "2i", 0.3954, 0.8563, 0.4716], ["H", "2i", 0.4593, 0.4275, 0.1852], ["H", "2i", 0.468, 0.7738, 0.7], ["Ni", "1a", 0, 0, 0], ["C", "2i", 0.0038, 0.5685, 0.5659], ["C", "2i", 0.0337, 0.1717, 0.3236], ["C", "2i", 0.0359, 0.2933, 0.4506], ["C", "2i", 0.0504, 0.566, 0.7134], ["C", "2i", 0.0506, 0.6933, 0.8343], ["C", "2i", 0.4268, 0.6473, 0.3165], ["C", "2i", 0.429, 0.7466, 0.4617], ["C", "2i", 0.4614, 0.5027, 0.2974], ["C", "2i", 0.4666, 0.699, 0.588], ["C", "2i", 0.4986, 0.4501, 0.4262], ["O", "2i", 0.1459, 0.2072, 0.8851], ["O", "2i", 0.2521, 0.0515, 0.0974], ["O", "2i", 0.2454, 0.7752, 0.1947], ["O", "2i", 0.3307, 0.5711, 0.0247], ["O", "2i", 0.4347, 0.1219, 0.8509], ["S", "2i", 0.3864, 0.7206, 0.1581]], "relaxed_in": "r²SCAN+rVV10", "starting_structure": "a measured one from the Crystallography Open Database"}, "values": {"band_gap_eV": 3.46, "gap_type": "between opposite spins", "valence_top_at": "zone-boundary point k = (0, 0, 0.5)", "conduction_bottom_at": "zone-boundary point k = (0.5, −0.5, 0.5)", "least_direct_gap_eV": 3.49, "least_direct_gap_at": "zone-boundary point k = (0.5, −0.5, 0.5)"}, "ground_state": {"method": "r²SCAN+rVV10", "program": "dft", "energy_above_hull_meV_per_atom": 185, "band_gap_eV": 2.23, "magnetic_order": "ferromagnetic", "kind_of_order_is_decided_in_this_method": false}, "notes_on_the_results": {"notes": ["The valence top is in the minority spin, and the conduction bottom in the other.", "The remaining notes are on the crystal's structure and ground state.", "Its volume ends 5% smaller than in the measured structure from which it began. The calculation leaves out thermal and zero-point expansion.", "The magnetic order is undecided, since the lowest states are too close to rank with confidence. The spins lie 8.3 Å or more apart and hardly couple, so they would be paramagnetic at all but the lowest temperatures."]}, "run_times": {"this_property": ["HSE06 single point with band energies (57 atoms, 18 k-points, bands at 7 k-points, spin-polarised): 93 s on 32 vCPUs (AMD EPYC)."]}}